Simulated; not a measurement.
{"formula": "MnFe6Si", "space_group": "Cmmm", "property": "relaxed structure and formation energy", "method": {"name": "r²SCAN", "program": "dft", "known_error": "On magnetic metals in our tests, it missed measured formation enthalpies by 0.08 eV per atom and volumes by 2% on average. Its competing phases and elements may have used any of our builds. Put on one zero, their energies agreed within 0.13 meV per atom in nine of ten, but about one magnetic run in fifty ended in another state."}, "notes": ["A learned potential took the relaxation's first steps, and DFT finished it. No distortion of lower symmetry was looked for, except any that an order of spins or orbitals brings, so the crystal may be unstable against one.", "The hull is built from a list of measured and predicted phases of these elements, in the same method. Most of those were relaxed by a learned potential and then loosely by DFT, which in a few left the potential's cell as it was.", "In our tests the cohesive energies of 22 transition metals missed by 0.4 eV per atom on average, and a compound carries its elements' errors in proportion.", "The states at the Fermi level are averaged over about 0.1 eV.", "A label such as Mn1 counts that element's sites, in the structure's order.", "The formation energy is relative to antiferromagnetic δ-Mn (lower in r²SCAN than its usual form), ferromagnetic bcc Fe and diamond Si.", "Our list of phases has no other structure of this formula, so none was compared.", "r²SCAN puts the magnetic metals Cr, Fe and Co too low in energy beside many of their compounds, so one that has been made can seem unstable, most of all where that element is among its competing phases. In our tests, the formation energies of CoSb, Co₂P, Zr₂Co, HfCo₂, FeGe, FeSi and Cr₃Si lay about 0.1 to 0.2 eV per atom above measured ones, but those of Pt's alloys with Cr or Fe (CrPt₃, FePt, FePt₃ and Fe₃Pt) lay about as far below.", "r²SCAN can give a metal moments that are too large, or that the real one lacks, and can choose the wrong order."], "values": {"formation_energy_eV_per_atom": -0.052, "energy_above_hull_meV_per_atom": 84, "cohesive_energy_eV_per_atom": 4.54, "band_gap_eV": 0.0, "states_at_fermi_level_per_eV_per_atom": 0.53, "unenhanced_sommerfeld_coefficient_mJ_per_K2_per_mol_of_atoms": 1.24, "density_g_per_cm3": 7.47, "volume_Å3_per_atom": 11.62, "magnetic_order": "ferrimagnetic", "kind_of_order_is_decided_in_this_method": true, "net_moment_μB_per_formula_unit": 9.9, "dimensions_of_bonding": 3, "is_polar": false, "nearest_neighbours_Å": {"Fe–Si": 2.49, "Mn–Fe": 2.49, "Fe–Fe": 2.51}, "neighbours": {"Mn1 and Mn2": "12 Fe at 2.49 to 2.61 Å [cuboctahedron]", "Fe1": "4 Mn (2 at 2.49 and 2 at 2.53 Å) and 8 Fe at 2.57 Å [cuboctahedron]", "Fe2 and Fe5": "8 Fe at 2.51 to 2.57 Å, 2 Si at 2.52 to 2.56 Å and 2 Mn at 2.55 to 2.61 Å [cuboctahedron]", "Fe3": "8 Fe at 2.51 Å and 4 Si (2 at 2.56 and 2 at 2.61 Å) [cuboctahedron]", "Fe4": "2 Si at 2.50 Å, 8 Fe at 2.55 Å and 2 Mn at 2.57 Å [cuboctahedron]", "Fe6": "1 Si at 2.49 Å, 8 Fe at 2.51 to 2.59 Å and 3 Mn (1 at 2.54 and 2 at 2.55 Å) [cuboctahedron]", "Fe7": "8 Fe at 2.51 to 2.56 Å, 3 Si (1 at 2.52, 1 at 2.53 and 1 at 2.54 Å) and 1 Mn at 2.57 Å [cuboctahedron]", "Si1 and Si2": "12 Fe at 2.49 to 2.61 Å [cuboctahedron]"}, "shortest_distances_of_other_pairs_Å": {"Mn–Mn": 3.55, "Mn–Si": 3.57, "Si–Si": 3.57}, "lowest_mixture_of_other_formulas": [{"formula": "Fe10Si", "space_group": "C2/m", "share_of_atoms": 0.809, "formation_energy_eV_per_atom": -0.097, "structure_is_by_analogy": true}, {"formula": "Mn3Si", "space_group": "I4/mmm", "share_of_atoms": 0.147, "formation_energy_eV_per_atom": -0.283, "structure_is_from": "our own calculations"}, {"formula": "MnFeSi", "space_group": "Pnma", "share_of_atoms": 0.044, "formation_energy_eV_per_atom": -0.352, "structure_is_by_analogy": true}], "energy_above_that_mixture_meV_per_atom": 84}, "structure": {"cell": {"a": 7.136, "b": 10.218, "c": 10.198}, "sites": [["Mn", "4i", 0, 0.2441, 0], ["Mn", "4k", 0, 0, 0.248], ["Fe", "2a", 0, 0, 0], ["Fe", "2b", 0.5, 0, 0], ["Fe", "2c", 0.5, 0, 0.5], ["Fe", "2d", 0, 0, 0.5], ["Fe", "8n", 0, 0.2497, 0.253], ["Fe", "16r", 0.2442, 0.3757, 0.1268], ["Fe", "16r", 0.2462, 0.3748, 0.3762], ["Si", "4j", 0, 0.2448, 0.5], ["Si", "4l", 0, 0.5, 0.2491]], "relaxed_in": "r²SCAN", "before_relaxation": {"source": "a calculated one from the Alexandria database", "space_group": "Cmmm", "cell": {"a": 7.133, "b": 10.077, "c": 10.064}, "sites": [["Mn", "4i", 0, 0.2451, 0], ["Mn", "4k", 0, 0, 0.2483], ["Fe", "2a", 0, 0, 0], ["Fe", "2b", 0.5, 0, 0], ["Fe", "2c", 0.5, 0, 0.5], ["Fe", "2d", 0, 0, 0.5], ["Fe", "8n", 0, 0.2494, 0.25], ["Fe", "16r", 0.2487, 0.3751, 0.1248], ["Fe", "16r", 0.2489, 0.3755, 0.3747], ["Si", "4j", 0, 0.2461, 0.5], ["Si", "4l", 0, 0.5, 0.2469]]}}, "run_times": {"relaxation_and_ground_state": ["The learned potential PET-OMat, first guess at the structure, which DFT may not use (32 atoms): 10 s on 4 vCPUs (Intel Xeon).", "r²SCAN single point, 64 runs (spin-polarised): from 36 s (32 atoms, 32 k-points) to 7.9 min (32 atoms, 96 k-points, light settings) on 4 vCPUs, summing to 2.4 h.", "r²SCAN single point, 5 runs (spin-polarised): from 4 s (64 atoms, 48 k-points, light settings) to 6 s (64 atoms, 54 k-points, light settings) on one H100 GPU, summing to 26 s.", "r²SCAN single point, 6 runs (spin-polarised): from 24 s (32 atoms, 96 k-points, light settings) to 5.3 min (32 atoms, 108 k-points, light settings) on 16 vCPUs, summing to 9.7 min.", "r²SCAN relaxation, 4 runs (32 atoms, spin-polarised): from 7 s (120 k-points, 8 steps) to 10 s (108 k-points, 15 steps) on one H100 GPU, summing to 32 s.", "r²SCAN relaxation, 5 runs (32 atoms, spin-polarised): from 41 s (108 k-points, 4 steps) to 1.9 min (108 k-points, 14 steps) on 16 vCPUs (AMD EPYC), summing to 6.6 min.", "r²SCAN single point, 2 runs (32 atoms, 108 k-points, spin-polarised, light settings): 5.6 to 9.6 min each on 4 vCPUs.", "r²SCAN single point, 3 runs (spin-polarised, light settings): from 63 s (32 atoms, 108 k-points) to 4.2 min (64 atoms, 54 k-points) on 16 vCPUs, summing to 7.1 min.", "r²SCAN single point (32 atoms, 96 k-points, spin-polarised, light settings): 2.4 min on one H100 GPU.", "r²SCAN single point, with its SCF unconverged (32 atoms, 96 k-points, spin-polarised, light settings): 29 min on 4 vCPUs (Intel Xeon Platinum 8488C).", "r²SCAN single point with band energies (32 atoms, 256 k-points, bands at 133 k-points, spin-polarised): 6 s on one H100 GPU.", "Together these used 19 vCPU-hours and 3.5 min of an H100."]}}